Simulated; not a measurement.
{"formula": "Pd4Pt7Sb", "space_group": "C2/m", "property": "Mössbauer parameters", "of": {"nucleus": "121Sb"}, "method": {"name": "r²SCAN", "program": "dft", "known_error": "In our tests its isomer shifts missed 16 measured ones by 0.5 mm/s on average, and its quadrupole couplings missed 83 measured ones of various elements, three of them Sb's, by 10% in the median."}, "notes": ["The parameters are for atoms at rest. Velocities are for the γ ray of 37.13 keV. The coupling is eQVzz, for the ground level's tabulated quadrupole moment Q of −543 mb (Stone, IAEA, INDC(NDS)-0833, 2021).", "The hyperfine field rests on the calculated magnetic order, leaves out its orbital and dipolar parts, and isn't given as a value. At Sb in Pd₂MnSb it was 15% too large (Phys. Rev. C 13, OSTI 7362589).", "The isomer shift is against InSb, from the density at the nucleus by a straight line that is fitted to the measured shifts of 16 sites. In our tests that line put InSb itself at +0.47 mm/s, and not at zero. How well it ranks similar crystals hasn't been tested.", "Spin–orbit coupling is left out, which can move the gradients at and beside Pt and Sb. In our tests it moved some heavy elements' by next to nothing, and Bi's in Bi₂Se₃ by over half.", "The gradients are those of the magnetic state, whose order, uneven filling of the orbitals or slight distortion can give a site a gradient or an asymmetry that the structure's symmetry forbids."], "caution": "The crystal's structure or ground state is in some doubt; see the notes after the results.", "values": {"sites": {"Sb": {"isomer_shift_mm_per_s": 2.23, "quadrupole_coupling_mm_per_s": 0.95, "Vzz_1e21_V_per_m2": -2.16, "asymmetry": 0.28, "Vzz_axis": "towards a neighbouring Pt", "contact_hyperfine_field_T": null}}}, "structure": {"cell": {"a": 8.843, "b": 3.988, "c": 11.159, "beta": 108.9}, "sites": [["Pd", "4i", 0.3281, 0, 0.3296], ["Pd", "4i", 0.3307, 0, 0.0837], ["Pt", "2a", 0, 0, 0], ["Pt", "4i", 0.0041, 0, 0.7521], ["Pt", "4i", 0.3366, 0, 0.586], ["Pt", "4i", 0.3402, 0, 0.8385], ["Sb", "2c", 0, 0, 0.5]], "relaxed_in": "r²SCAN", "starting_structure": "a calculated one from the Alexandria database"}, "ground_state": {"method": "r²SCAN", "program": "dft", "energy_above_hull_meV_per_atom": 47, "magnetic_order": "antiferromagnetic", "kind_of_order_is_decided_in_this_method": false}, "notes_on_the_results": {"notes": ["At Sb the calculation gives a contact hyperfine field of zero.", "By Löwdin's projections, Sb's valence shell holds 1.55 s and 3.17 p electrons, of which the p orbital along the axis of Vzz holds 1.06 electrons, and the two across it 1.05 each on average. These counts move charge from anions to cations, so they compare only between sites with like neighbours, and to about 0.03 electron. In our tests an imbalance of under 0.2 electron followed the gradient poorly. In a few test crystals an s electron was worth about −19 mm/s of shift, and a p electron +1.", "The remaining notes are on the crystal's structure and ground state.", "The magnetic order is undecided, since the lowest states are too close to rank with confidence. DFT often gives a metal weak moments that the real one lacks, so this one's may not be real.", "The moments vanish in a run with spin–orbit coupling, so the magnetic order that is given may exist only without it."]}, "run_times": {"this_property": ["r²SCAN single point with electric field gradients, 2 runs (24 atoms, spin-polarised): 3.7 min (320 k-points) and 7.0 min (576 k-points) on 16 vCPUs (Intel Xeon).", "r²SCAN single point (24 atoms, 392 k-points, spin-polarised): 5.6 min on 16 vCPUs (Intel Xeon).", "Together these used 4.3 vCPU-hours."]}}